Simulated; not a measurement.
{"conductor": "Ru (hcp)", "grain_boundary": "asymmetric 70° boundary (10 -6 -4 1)/(8 -6 -2 -9)", "guest": "C", "series": ["C at the asymmetric 70° boundary (10 -6 -4 1)/(8 -6 -2 -9) of Ru (hcp)", "7.94 guests per nm² at the asymmetric 70° boundary (10 -6 -4 1)/(8 -6 -2 -9) of Ru (hcp)"], "method_of_the_energies": "Plane-wave PAW DFT in our DFT code, at 0 K, without vibrations or spin–orbit coupling. The periodic cell has 252 atoms, and two boundaries about 16 Å apart, which an inversion makes alike. r²SCAN relaxed its atoms (to 0.015 eV/Å, on a coarser mesh, and without the program's test for saddles) and its third vector. The energies are single points on a mesh of 20 k-points in the whole zone, in a single layer along the normal, with a Gaussian smearing of 0.15 eV extrapolated to none, and with the search for lower electronic states on. Those in PBEsol and RPBE are on r²SCAN's structures, scaled evenly to each method's own bulk volume. The plane waves fade out smoothly around 540 eV in r²SCAN, 510 eV in PBEsol and 510 eV in RPBE. The segregation energy is the mean cost of moving a guest to the boundary from the perfect crystal, so a negative one favours the boundary. In the perfect crystal the guest has the lowest of 3 forms that r²SCAN relaxed, in holes that a learned potential proposed or in an atom's place. That cell is fixed, and has 144 sites and 66 k-points. Any of the host's atoms that are gained or lost count at the bulk's energy. The clean boundary has the same cutoffs and k-points.", "method_of_the_resistance": "Landauer transmission at zero bias between two semi-infinite perfect crystals, from plane-wave PAW DFT in our DFT code, in r²SCAN, PBEsol and LAK (the meta-GGA of Lebeda, Aschebrock and Kümmel), all on one structure. The junction's potential comes from a slab of 351 atoms, with about 15 Å or more of each crystal, k-points that span 38 Å or more, a Gaussian smearing of 0.1 eV and no search for lower electronic states. Each crystal's potential comes from a bulk run of its own. The plane waves fade out smoothly around 540 eV in r²SCAN, 510 eV in PBEsol and 570 eV in LAK. The conductance per area, G, is averaged over the electrons' energies at 300 K, with the atoms at rest, and is summed over 52 inequivalent k-points in r²SCAN, on a fixed mesh of 10×10. With G₁ and G₂ the perfect crystals' ballistic conductances, the specific resistance is 1/G − (1/G₁ + 1/G₂)/2, a formula that takes the arriving electrons' directions to be randomised. 1 fΩ m² is 10⁻¹⁵ Ω m². The junction is one boundary of the periodic cell, cut midway to the next on each side, and not relaxed again. The program's second, refined self-consistent run was left out.", "structure_found_by": "The clean boundary is the lowest that r²SCAN relaxed after a search on learned potentials. Each of its repeats was given 8 guests. 2 independent searches, and one more from their best, made 3,620 trials on the learned NEP89 and PET-MAD-XS, many with annealing, that varied the guests' places and the host's atoms. The learned PET-MAD ranked the best, and another learned potential annealed the lowest again. r²SCAN relaxed 10 candidates, and this is the lowest that ended soundly, as the relaxation's mesh ranked them. No larger repeat was tried, and the search kept the boundary to a layer about 10 Å thick. The host could rebuild, so the added resistance includes any change of the host's own form, and the segregation energy any gain that the clean boundary's search had missed.", "tests": "For three lone O and C atoms at such boundaries in Ru and Cu, finer meshes at the boundary changed the segregation energy by at most 0.025 eV (2.5%). A finer sum over k-points, with 15 Å of each crystal in place of 11, changed the added resistance by at most 3% of itself. Thicker grains weren't tested with a guest. Without one, grains about 1.7 times as thick changed the resistance by 7% in MoSi2, by 4% in Cu and by under 2% in seven other conductors. On 15 ordered grain boundaries in 11 conductors, 25 Å of each crystal in the slab changed the resistance by at most 0.5%. As a second code, SIESTA with TBtrans repeated 21 of our smaller general boundaries and faults in PBEsol, on the same structures and by the same formula. Of those, 9 had guests, and all were drawn at random. Our DFT code's whole resistance differed from SIESTA's by a median 0.9%, and by at most 19%.", "lab_check": "We found no usable measurement of what a known amount of an impurity adds to a boundary's resistance. On elemental metals' clean boundaries this method missed its lab check, as in earlier studies, since real polycrystals resisted up to several times as much. These energies haven't been compared with measurements.", "geometry": {"chosen": "At random, from the boundaries with unlike planes on the two sides that fit a small periodic cell, are turned by over 15° and lie over 10° from a symmetric one. It stands for a general boundary, but isn't a draw from a real film's.", "lower grain": {"plane": "(10 -6 -4 1)", "along_x": "[0 -1 1 -2]"}, "upper grain": {"plane": "(8 -6 -2 -9)", "along_x": "[-2 -5 7 0]"}, "disorientation_deg": 70, "that_smallest_equivalent_rotation's_axis_from_the_boundary's_normal_deg": 36, "largest_strain_of_either_grain_in_the_plane_percent": 0.14, "r²SCAN_lattice_constants_A": [2.704, 2.704, 4.262]}, "doubts": ["Some of these results are doubtful; see the notes after them."], "guests_per_nm2": 7.94, "segregation_energy_eV": {"r²SCAN": -1.4, "PBEsol": -1.43, "RPBE": -1.21}, "resistance": {"r²SCAN": {"specific_resistance_fOhm_m2": 0.87, "conductance_per_fOhm_m2": 0.665, "perfect_crystal's_ballistic_conductance_per_fOhm_m2": {"lower grain": 1.48, "upper grain": 1.69}, "percent_of_channels_reflected": {"lower grain": 55.2, "upper grain": 60.5}, "percent_that_must_reflect_for_want_of_a_channel_at_the_same_wavevector_of_this_cell": {"lower grain": 0.0, "upper grain": 12.0}, "change_in_the_resistance_on_every_other_k_point_percent": 0.3}, "PBEsol": {"specific_resistance_fOhm_m2": 0.869, "conductance_per_fOhm_m2": 0.664, "perfect_crystal's_ballistic_conductance_per_fOhm_m2": {"lower grain": 1.48, "upper grain": 1.68}, "percent_of_channels_reflected": {"lower grain": 55.0, "upper grain": 60.4}, "percent_that_must_reflect_for_want_of_a_channel_at_the_same_wavevector_of_this_cell": {"lower grain": 0.0, "upper grain": 13.0}, "change_in_the_resistance_on_every_other_k_point_percent": 0.1}, "LAK": {"specific_resistance_fOhm_m2": 0.879, "conductance_per_fOhm_m2": 0.6612, "perfect_crystal's_ballistic_conductance_per_fOhm_m2": {"lower grain": 1.48, "upper grain": 1.69}, "percent_of_channels_reflected": {"lower grain": 55.5, "upper grain": 60.8}, "percent_that_must_reflect_for_want_of_a_channel_at_the_same_wavevector_of_this_cell": {"lower grain": 0.0, "upper grain": 12.0}, "change_in_the_resistance_on_every_other_k_point_percent": 0.3}}, "its_range_across_methods_as_percent_of_their_mean": 1.2, "resistivity_that_one_such_boundary_across_a_line_every_10_nm_would_add_uOhm_cm": {"r²SCAN": 8.7, "PBEsol": 8.69, "LAK": 8.79}, "the_clean_boundary": {"r²SCAN_energy_J_m2": 2.21, "specific_resistance_fOhm_m2": {"r²SCAN": 0.76, "PBEsol": 0.763, "LAK": 0.765}}, "added_resistance": {"fOhm_m2": {"r²SCAN": 0.111, "PBEsol": 0.107, "LAK": 0.114}, "as_percent_of_the_clean": {"r²SCAN": 14.5, "PBEsol": 14.0, "LAK": 14.9}, "agreement": "Every method has the resistance rise.", "fOhm_m2_on_every_other_k_point": {"r²SCAN": 0.111, "PBEsol": 0.107, "LAK": 0.114}}, "the_boundary": {"about": "In r²SCAN, against the perfect crystal with as many atoms. An atom is disturbed if its dozen or so nearest neighbours lie, as a root mean square, over 0.26 Å from their places on either side. Those counts, the distances and the holes are of the host's atoms alone. A guest's neighbours reach to 1.25 times its shortest bond to another element, allowing for the atoms' sizes.", "guests": [{"height_over_the_boundary's_plane_A": -0.1, "neighbours_A": [["Ru", 2.05], ["Ru", 2.09], ["Ru", 2.12], ["Ru", 2.13], ["Ru", 2.29], ["Ru", 2.3], ["Ru", 2.44]], "Voronoi_volume_A3": 9.6, "Bader_charge_e": -0.85}, {"height_over_the_boundary's_plane_A": -0.2, "neighbours_A": [["Ru", 1.94], ["Ru", 1.98], ["Ru", 2.12], ["Ru", 2.17], ["Ru", 2.18], ["Ru", 2.37]], "Voronoi_volume_A3": 9.7, "Bader_charge_e": -0.84}, {"height_over_the_boundary's_plane_A": 1.5, "neighbours_A": [["Ru", 1.98], ["Ru", 2.03], ["Ru", 2.05], ["Ru", 2.13], ["Ru", 2.16]], "Voronoi_volume_A3": 10.0, "Bader_charge_e": -0.81}, {"height_over_the_boundary's_plane_A": -1.5, "neighbours_A": [["Ru", 2.03], ["Ru", 2.04], ["Ru", 2.05], ["Ru", 2.1], ["Ru", 2.32], ["Ru", 2.46]], "Voronoi_volume_A3": 10.0, "Bader_charge_e": -0.77}, {"height_over_the_boundary's_plane_A": -1.1, "neighbours_A": [["Ru", 2.0], ["Ru", 2.0], ["Ru", 2.05], ["Ru", 2.11], ["Ru", 2.19], ["Ru", 2.43]], "Voronoi_volume_A3": 9.7, "Bader_charge_e": -0.8}, {"height_over_the_boundary's_plane_A": 0.2, "neighbours_A": [["Ru", 2.01], ["Ru", 2.08], ["Ru", 2.1], ["Ru", 2.14], ["Ru", 2.32]], "Voronoi_volume_A3": 10.6, "Bader_charge_e": -0.8}, {"height_over_the_boundary's_plane_A": 0.2, "neighbours_A": [["Ru", 1.99], ["Ru", 2.06], ["Ru", 2.09], ["Ru", 2.14], ["Ru", 2.2]], "Voronoi_volume_A3": 10.0, "Bader_charge_e": -0.78}, {"height_over_the_boundary's_plane_A": 0.7, "neighbours_A": [["Ru", 1.97], ["Ru", 1.99], ["Ru", 2.02], ["Ru", 2.16], ["Ru", 2.19]], "Voronoi_volume_A3": 9.6, "Bader_charge_e": -0.77}], "the_guest_in_the_bulk": {"sort": "an added atom", "neighbours_A": [["Ru", 2.0], ["Ru", 2.0], ["Ru", 2.0], ["Ru", 2.0], ["Ru", 2.0], ["Ru", 2.0]], "Voronoi_volume_A3": 8.0, "Bader_charge_e": -0.9}, "with_the_guests": {"repeat's_area_A2": 100.7, "excess_volume_A3_per_A2": 0.59, "disturbed_atoms_per_nm2": 35.7, "thickness_of_their_layer_A": 6.9, "change_in_pairs_within_3.24_A_per_nm2": {"Ru–Ru": -22.8}, "shortest_distances_A": {"Ru–Ru": {"here": 2.42, "in_the_bulk": 2.64}}, "roomiest_hole's_distance_to_its_atoms_A": {"here": 2.12, "in_the_bulk": 1.89}}, "clean": {"repeat's_area_A2": 100.7, "excess_volume_A3_per_A2": 0.29, "disturbed_atoms_per_nm2": 38.7, "thickness_of_their_layer_A": 6.9, "change_in_pairs_within_3.24_A_per_nm2": {"Ru–Ru": -16.9}, "shortest_distances_A": {"Ru–Ru": {"here": 2.39, "in_the_bulk": 2.64}}, "roomiest_hole's_distance_to_its_atoms_A": {"here": 2.11, "in_the_bulk": 1.89}}}, "structure": {"repeat_in_the_plane_A": [[9.7382, 0.0, 0.0], [4.1066, 10.3436, 0.0]], "lower_crystal": {"fills_the_heights_below_A": -0.134, "vectors_A": [[-9.7382, 0.0, 0.0], [-4.1066, -10.3436, 0.0], [-3.7427, -2.0334, 0.2681]], "atoms_A": [["Ru", 5.054, 1.687, -1.586], ["Ru", 3.558, 0.169, -0.022]]}, "atoms_between_A": [["Ru", 3.559, 0.165, -0.016], ["Ru", 10.286, 10.179, 0.016], ["Ru", 3.916, 8.484, 0.264], ["Ru", 6.534, 8.143, 0.29], ["Ru", 9.916, 6.447, 0.516], ["Ru", 2.8, 6.112, 0.563], ["Ru", 6.176, 4.411, 0.782], ["Ru", 8.805, 4.069, 0.807], ["Ru", 2.434, 2.372, 1.038], ["Ru", 5.057, 2.035, 1.081], ["Ru", 8.427, 0.351, 1.31], ["Ru", 1.31, 0.004, 1.36], ["Ru", 8.781, 8.665, 1.573], ["Ru", 11.412, 8.32, 1.647], ["Ru", 5.036, 6.633, 1.879], ["Ru", 7.669, 6.289, 1.886], ["Ru", 11.052, 4.592, 2.112], ["Ru", 3.928, 4.241, 2.154], ["Ru", 7.309, 2.557, 2.384], ["Ru", 9.936, 2.21, 2.422], ["Ru", 3.556, 0.527, 2.667], ["Ru", 6.19, 0.186, 2.738], ["Ru", 3.919, 8.84, 2.956], ["Ru", 6.537, 8.495, 2.998], ["Ru", 9.906, 6.814, 3.193], ["Ru", 2.781, 6.485, 3.248], ["Ru", 8.808, 4.424, 3.442], ["Ru", 6.181, 4.759, 3.465], ["Ru", 5.074, 2.375, 3.745], ["Ru", 2.447, 2.717, 3.759], ["Ru", 8.444, 0.678, 4.038], ["Ru", 1.313, 0.333, 4.093], ["Ru", 8.79, 9.026, 4.279], ["Ru", 11.383, 8.682, 4.303], ["Ru", 5.034, 6.969, 4.528], ["Ru", 7.627, 6.656, 4.555], ["Ru", 11.061, 4.948, 4.786], ["Ru", 3.927, 4.604, 4.793], ["Ru", 9.952, 2.563, 5.047], ["Ru", 7.32, 2.864, 5.058], ["Ru", 3.597, 0.889, 5.398], ["Ru", 6.207, 0.536, 5.429], ["Ru", 3.873, 9.182, 5.655], ["Ru", 6.544, 8.849, 5.662], ["Ru", 2.778, 6.832, 5.912], ["Ru", 9.875, 7.258, 5.945], ["Ru", 8.849, 4.781, 5.981], ["Ru", 6.164, 5.204, 6.216], ["Ru", 5.084, 2.82, 6.289], ["C", 8.483, 9.081, 6.298], ["Ru", 2.403, 3.136, 6.414], ["C", 7.729, 6.365, 6.642], ["Ru", 1.296, 0.774, 6.699], ["Ru", 8.384, 1.018, 6.778], ["Ru", 3.832, 5.068, 7.292], ["Ru", 11.399, 8.969, 7.348], ["Ru", 9.704, 3.072, 7.572], ["Ru", 10.908, 5.397, 7.595], ["C", 3.513, 8.314, 7.607], ["C", 3.136, 1.148, 7.622], ["Ru", 5.213, 7.374, 7.649], ["Ru", 4.841, 0.03, 7.789], ["Ru", 8.087, 7.838, 7.941], ["Ru", 7.059, 2.894, 7.971], ["C", 6.754, 0.596, 7.997], ["C", 10.237, 7.394, 7.998], ["Ru", 8.207, 5.128, 8.384], ["C", 0.454, 0.495, 8.453], ["Ru", 4.392, 2.548, 8.605], ["Ru", 5.647, 4.924, 8.894], ["Ru", 6.417, 9.771, 8.908], ["Ru", 1.838, 2.048, 9.05], ["Ru", 12.433, 6.977, 9.117], ["C", 6.348, 7.748, 9.226], ["Ru", 3.76, 9.315, 9.458], ["Ru", 2.892, 4.434, 9.476], ["Ru", 8.936, 1.651, 9.537], ["Ru", 9.799, 6.666, 9.798], ["Ru", 6.32, 1.285, 9.93], ["Ru", 10.096, 4.051, 9.933], ["Ru", 10.879, 9.039, 10.07], ["Ru", 7.131, 6.316, 10.43], ["Ru", 7.443, 3.686, 10.432], ["Ru", 3.762, 0.946, 10.619], ["Ru", 8.261, 8.701, 10.641], ["Ru", 4.438, 5.935, 10.937], ["Ru", 4.871, 3.318, 10.994], ["Ru", 5.608, 8.319, 11.136], ["Ru", 1.117, 0.569, 11.141], ["Ru", 11.57, 5.582, 11.463], ["Ru", 2.236, 2.935, 11.519], ["Ru", 8.224, 0.186, 11.665], ["Ru", 12.7, 7.944, 11.683], ["Ru", 8.966, 5.19, 11.999], ["Ru", 9.345, 2.554, 12.02], ["Ru", 9.722, 10.187, 12.182], ["Ru", 10.102, 7.603, 12.244], ["Ru", 6.361, 4.857, 12.516], ["Ru", 6.735, 2.212, 12.545], ["Ru", 7.091, 9.817, 12.752], ["Ru", 7.49, 7.229, 12.814], ["Ru", 3.745, 4.48, 13.041], ["Ru", 4.111, 1.837, 13.074], ["Ru", 4.451, 9.448, 13.283], ["Ru", 4.862, 6.857, 13.342], ["Ru", 10.852, 4.103, 13.585], ["Ru", 1.482, 1.463, 13.606], ["Ru", 11.592, 9.09, 13.822], ["Ru", 11.975, 6.486, 13.882], ["Ru", 8.234, 3.728, 14.109], ["Ru", 8.604, 1.107, 14.142], ["Ru", 8.978, 8.725, 14.366], ["Ru", 9.353, 6.104, 14.422], ["Ru", 5.606, 3.351, 14.638], ["Ru", 5.984, 0.742, 14.676], ["Ru", 6.351, 8.359, 14.903], ["Ru", 6.731, 5.746, 14.956], ["Ru", 2.984, 2.988, 15.179], ["Ru", 3.363, 0.375, 15.218], ["Ru", 3.732, 7.981, 15.439], ["Ru", 4.108, 5.369, 15.488], ["Ru", 10.101, 2.618, 15.714], ["Ru", 0.739, 0.003, 15.75], ["Ru", 10.846, 7.616, 15.976], ["Ru", 11.225, 5.001, 16.026], ["Ru", 7.483, 2.249, 16.245], ["Ru", 11.963, 9.972, 16.286]], "upper_crystal": {"fills_the_heights_above_A": 16.401, "vectors_A": [[-9.7382, 0.0, 0.0], [-4.1066, -10.3436, 0.0], [0.7426, 4.988, 0.2679]], "atoms_A": [["Ru", 8.223, 7.244, 16.513], ["Ru", 8.601, 4.628, 16.557]]}}, "notes_on_the_results": {"doubts": ["The host has changed its form, which the added resistance includes. With the guests taken out again, r²SCAN relaxes it to 0.50 eV a repeat above the clean form, where it has 0.734 fΩ m² against the clean form's 0.76."]}, "run_times": ["search for the boundary's low forms, on the learned potentials NEP89, PET-MAD-XS and PET-MAD, 3 runs: 3,675 to 3,825 s each on 32 vCPUs (AMD EPYC).", "anneals by molecular dynamics, and relaxations with a learned potential, and not DFT (252 atoms): 400 s on one shared H100.", "r²SCAN relaxation of a form of the boundary, in our DFT code, 10 runs (252 atoms): 18 to 29 s each on one H200.", "r²SCAN single points of the grains' perfect crystals, in our DFT code, 2 runs (2 atoms): 10 to 12 s each on one H200.", "r²SCAN relaxation of the clean boundary, in our DFT code (236 atoms): 16 s on one H200.", "relaxations of the guest in the perfect crystal's holes, on the learned potential PET-MAD (145 atoms): 63 s on 16 vCPUs (Intel Xeon).", "r²SCAN relaxation of the guest in the perfect crystal, in our DFT code, 3 runs (144 to 145 atoms): 190 to 307 s each on 16 vCPUs (AMD EPYC).", "r²SCAN single point of the perfect supercell, in our DFT code (144 atoms): 56 s on 16 vCPUs (AMD EPYC).", "r²SCAN single point of the guest in the perfect crystal, in our DFT code (145 atoms): 96 s on one H200.", "r²SCAN single point of the perfect supercell, in our DFT code (144 atoms): 72 s on one H200.", "PBEsol relaxation of the bulk, in our DFT code (2 atoms): 8 s on 16 vCPUs (AMD EPYC).", "PBEsol single point of the guest in the perfect crystal, in our DFT code (145 atoms): 54 s on one H200.", "PBEsol single point of the perfect supercell, in our DFT code (144 atoms): 40 s on one H200.", "RPBE relaxation of the bulk, in our DFT code (2 atoms): 9 s on 16 vCPUs (AMD EPYC).", "RPBE single point of the guest in the perfect crystal, in our DFT code (145 atoms): 67 s on one H200.", "RPBE single point of the perfect supercell, in our DFT code (144 atoms): 44 s on one H200.", "r²SCAN single point of the bicrystal with its guests, in our DFT code (252 atoms): 99 s on one H200.", "PBEsol single point of the bicrystal with its guests, in our DFT code (252 atoms): 49 s on one H200.", "PBEsol single points of the grains' perfect crystals, in our DFT code (2 atoms): 13 s on one H200.", "RPBE single point of the bicrystal with its guests, in our DFT code (252 atoms): 76 s on one H200.", "RPBE single points of the grains' perfect crystals, in our DFT code (2 atoms): 9 s on one H200.", "r²SCAN single point of the bicrystal, in our DFT code (236 atoms): 90 s on one H200.", "PBEsol single point of the bicrystal, in our DFT code (236 atoms): 50 s on one H200.", "RPBE single point of the bicrystal, in our DFT code (236 atoms): 46 s on one H200.", "r²SCAN transmission in our DFT code, 3 runs (343 to 351 atoms): 297 to 312 s each on one H200.", "PBEsol transmission in our DFT code, 2 runs (343 to 351 atoms): 279 to 289 s each on one H200.", "LAK transmission in our DFT code, 2 runs (343 to 351 atoms): 324 to 350 s each on one H200.", "r²SCAN relaxation of the boundary with its guests taken out again, in our DFT code (236 atoms): 31 s on one H200."]}